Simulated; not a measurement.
{"formula": "Mg3NiO4", "space_group": "Pm-3m", "property": "core-level binding energy in X-ray photoemission", "of": {"line": "Mg 2p3/2"}, "method": {"name": "r²SCAN+U (U = 2.4 eV on Ni) without the valence electrons' spin–orbit coupling, with a core electron taken out of one atom in a supercell of 64 atoms, and the valence electrons relaxed (ΔSCF)", "program": "dft", "known_error": "We have set no line with a U against a measurement. Without one, r²SCAN's own energies in crystals with a gap were usually too high, by up to 1.3 eV for a 1s line and 3.8 for others."}, "notes": ["The spins were started in the crystal's antiferromagnetic order.", "Counted from the valence band's top, an energy tells as much of that top as of the atom's charge, and a spectrum that is counted from the Fermi level would lie higher.", "The energies are the calculation's own, with no measured line to set their scale. In the supercell, the DFT code's search for a lower state of the electrons was off. Satellites, vibrations and surfaces are left out.", "The remaining notes are on the crystal's structure and ground state.", "In our tests on oxides of divalent Mn or Ni, the gap in r²SCAN with a U was mostly too narrow, by up to 1.8 eV.", "r²SCAN+U can choose the wrong magnetic order, or give one to a crystal that really has none."], "structure": {"cell": {"a": 4.201}, "sites": [["Mg", "3c", 0, 0.5, 0.5], ["Ni", "1a", 0, 0, 0], ["O", "1b", 0.5, 0.5, 0.5], ["O", "3d", 0.5, 0, 0]], "relaxed_in": "r²SCAN+U (U = 2.4 eV on Ni)", "starting_structure": "a calculated one from the Materials Project"}, "values": {"binding_energy_from_the_valence_band_top_eV": 49.14, "counted_from": "the valence band's top"}, "ground_state": {"method": "r²SCAN+U", "program": "dft", "energy_above_hull_meV_per_atom": 0, "magnetic_order": "antiferromagnetic"}, "notes_on_the_results": {"notes": ["The same calculation in plain r²SCAN gives 49.65 eV.", "The hole leaves the supercell charged. The DFT code adds 0.62 eV for its periodic images, with the electrons' permittivity of 3.9 that it gives in PBEsol+U."]}, "run_times": {"this_property": ["r²SCAN+U single point (16 atoms, 32 k-points, spin-polarised): 4 s on 4 vCPUs (AMD EPYC).", "PBEsol+U DFPT permittivity and Born charges with their ground state (16 atoms, 4×4×4 k-mesh, 6×6×6 k-mesh for the field's response in a reduced basis, spin-polarised): 59 s on 4 vCPUs (AMD EPYC).", "pydefect, image-charge correction: 1 s on 4 vCPUs (Intel Xeon).", "r²SCAN+U ΔSCF core-level binding energy from a ground state and a core-hole run (64 atoms, 2×2×2 k-mesh, spin-polarised): 32 s on 16 vCPUs (AMD EPYC).", "r²SCAN single point (16 atoms, 32 k-points, spin-polarised): 3 s on 4 vCPUs (AMD EPYC).", "r²SCAN ΔSCF core-level binding energy from a ground state and a core-hole run (64 atoms, 2×2×2 k-mesh, spin-polarised): 32 s on 16 vCPUs (AMD EPYC).", "Together these used 22 vCPU-minutes."]}}